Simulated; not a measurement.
{"formula": "V4Rh5Sb5", "space_group": "I-4", "property": "relaxed structure and formation energy", "method": {"name": "r²SCAN", "program": "dft", "known_error": "On compounds other than oxides and halides in our tests, it missed measured formation enthalpies by 0.06 eV per atom and volumes by 1.6% on average. Its competing phases and elements may have used any of our builds. Put on one zero, their energies agreed within 0.13 meV per atom in nine of ten, but about one magnetic run in fifty ended in another state."}, "notes": ["A learned potential took the relaxation's first steps, and DFT finished it. No distortion of lower symmetry was looked for, except any that an order of spins or orbitals brings, so the crystal may be unstable against one.", "The values with spin–orbit coupling rest on a further run, with no atom moved. All the others leave it out.", "The hull is built from a list of measured and predicted phases of these elements, in the same method. Most of those were relaxed by a learned potential and then loosely by DFT, which in a few left the potential's cell as it was.", "In our tests the cohesive energies of 22 transition metals missed by 0.4 eV per atom on average, and a compound carries its elements' errors in proportion.", "A label such as Rh1 counts that element's sites, in the structure's order.", "The formation energy is relative to bcc V, fcc Rh and rhombohedral Sb.", "Our list of phases has no other structure of this formula, so none was compared."], "caution": "Some of these results are doubtful; see the notes after them.", "structure": {"cell": {"a": 9.46, "c": 6.021}, "sites": [["V", "8g", 0.0984, 0.2001, 0.2566], ["Rh", "2a", 0, 0, 0], ["Rh", "8g", 0.1078, 0.7155, 0.4729], ["Sb", "2c", 0, 0.5, 0.25], ["Sb", "8g", 0.0868, 0.2163, 0.7618]], "relaxed_in": "r²SCAN", "before_relaxation": {"source": "a calculated one from the Open Quantum Materials Database", "space_group": "I-4", "cell": {"a": 9.502, "c": 6.041}, "sites": [["V", "8g", 0.0984, 0.2002, 0.2563], ["Rh", "2a", 0, 0, 0], ["Rh", "8g", 0.108, 0.7153, 0.473], ["Sb", "2c", 0, 0.5, 0.25], ["Sb", "8g", 0.0865, 0.2159, 0.7617]]}}, "values": {"formation_energy_eV_per_atom": -0.459, "energy_above_hull_meV_per_atom": 0, "cohesive_energy_eV_per_atom": 4.65, "band_gap_eV": 0.58, "gap_is_direct": false, "least_direct_gap_eV": 0.86, "density_g_per_cm3": 8.18, "volume_Å3_per_atom": 19.24, "magnetic_order": "none", "formation_energy_with_spin_orbit_eV_per_atom": -0.455, "band_gap_with_spin_orbit_eV": 0.57, "least_direct_gap_with_spin_orbit_eV": 0.86, "dimensions_of_bonding": 3, "is_polar": false, "nearest_neighbours_Å": {"V–Rh": 2.48, "Rh–Sb": 2.56}, "neighbours": {"V": "4 Rh at 2.48 to 2.61 Å and 6 Sb at 2.94 to 3.17 Å", "Rh1": "4 V at 2.61 Å and 4 Sb at 2.63 Å", "Rh2": "3 V (1 at 2.48, 1 at 2.54 and 1 at 2.55 Å) and 4 Sb (1 at 2.56, 2 at 2.61 and 1 at 2.65 Å)", "Sb1": "4 Rh at 2.65 Å and 4 V at 2.99 Å", "Sb2": "4 Rh (1 at 2.56, 2 at 2.61 and 1 at 2.63 Å) and 5 V at 2.94 to 3.17 Å"}, "shortest_distances_of_other_pairs_Å": {"Sb–Sb": 3.97}, "lowest_mixture_of_other_formulas": [{"formula": "RhSb2", "space_group": "P2_1/c", "share_of_atoms": 0.536, "formation_energy_eV_per_atom": -0.505, "structure_is_from": "the Materials Project"}, {"formula": "VRh", "space_group": "Cmmm", "share_of_atoms": 0.25, "formation_energy_eV_per_atom": -0.442, "structure_is_from": "the Materials Project"}, {"formula": "V3Rh", "space_group": "Pm-3n", "share_of_atoms": 0.214, "formation_energy_eV_per_atom": -0.365, "structure_is_from": "the Materials Project"}], "energy_above_that_mixture_meV_per_atom": 0}, "notes_on_the_results": {"notes": ["With a gap as narrow as this crystal's, r²SCAN can put the wrong valley lowest, as it does in Ge.", "No moments survive from a start with parallel spins.", "The band gap is indirect, from the zone-boundary point k = (0.5, 0, 0.5) to the zone-boundary point k = (0.5, 0.5, 0). The least direct gap lies at the zone-boundary point k = (0.5, 0, 0.5). Here k is in the reciprocal axes of the conventional cell.", "Without spin–orbit coupling, a narrow gap in r²SCAN of a compound of Sb, Te, Hg or Tl can be too wide as well as too narrow."]}, "run_times": {"relaxation_and_ground_state": ["The learned potential PET-OMat, first guess at the structure, which DFT may not use (14 atoms): 9 s on 4 vCPUs (AMD EPYC).", "r²SCAN single point, 4 runs (14 atoms): from 14 s (45 k-points) to 25 s (160 k-points) on 4 vCPUs, summing to 79 s.", "r²SCAN relaxation (14 atoms, 81 k-points, 4 steps): 22 s on 16 vCPUs (Intel Xeon).", "r²SCAN single point with band energies (14 atoms, 96 k-points, bands at 60 k-points): 22 s on 16 vCPUs (Intel Xeon).", "r²SCAN single point with band energies (14 atoms, 96 k-points, bands at 12 k-points): 21 s on 4 vCPUs (AMD EPYC).", "r²SCAN+SOC single point with band energies (14 atoms, 45 k-points, bands at 9 k-points): 28 s on 16 vCPUs (Intel Xeon).", "Together these used 26 vCPU-minutes."]}}